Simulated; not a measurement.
{"formula": "RbCoF3", "space_group": "Pm-3m", "property": "the optical frequencies, with the atoms that move in each", "method": {"name": "lattice dynamics at Γ, starting from the crystal as relaxed in vdW-DF2", "program": "VASP 6.6.1", "run_in": "vdW-DF2", "as_run": ["VASP calculated the vibrations at Γ from displacements in vdW-DF2, for the relaxed crystal, in its magnetic order and averaged over that order's domains."], "in_general": "The harmonic frequencies at the zone centre of the primitive cell are calculated in the ground state's own method and magnetic order, for a metal or an insulator. They leave out the longitudinal shift, anharmonicity and the rest of the zone, so they can't show that a crystal is stable. Against 15 or more crystals' measurements, r²SCAN's and HSE06's highest frequency was typically 2 or 3% off, more if soft. Our DFT code gives the force constants, or VASP the forces on displaced atoms, from which our own scripts take them. The scripts impose the crystal's symmetry and the acoustic sum rule, and find the modes."}, "notes": ["VASP calculated the vibrations at Γ from displacements in vdW-DF2, for the relaxed crystal, in its magnetic order and averaged over that order's domains."], "structure": {"cell": {"a": 4.223}, "sites": [["Rb", "1a", 0, 0, 0], ["Co", "1b", 0.5, 0.5, 0.5], ["F", "3c", 0, 0.5, 0.5]], "relaxed_in": "vdW-DF2", "starting_structure": "a calculated one from the Materials Cloud three-dimensional crystals database, as copied in the data set Massive Atomic Diversity"}, "values": {"lowest_optical_vibration_at_Γ_in_cm⁻¹": 120, "highest_vibration_at_Γ_without_the_longitudinal_shift_in_cm⁻¹": 339}, "notes_on_the_results": {"notes": ["Optical vibrations at Γ in cm⁻¹, each with the element that has the largest share of its kinetic energy: 120 (×3, 57% Rb), 181 (×3, 100% F), 210 (×3, 66% F), 339 (×3, 89% F). In a polar crystal these are the transverse frequencies.", "Each element's frequency in cm⁻¹, if one of its atoms moved in every primitive cell, all in step, with the other atoms held, as a root mean square over sites and directions: Rb 92, Co 175 and F 236. The root mean square of all the frequencies at Γ, with the three acoustic ones as zero, is 203 cm⁻¹."]}, "run_times": {"this_calculation": ["VASP, vdW-DF2 forces in one displaced cell for Γ phonons, 8 runs (10 atoms, 196 k-points, spin-polarised): 4.4 to 12 min each on 16 vCPUs, summing to 73 min."]}}